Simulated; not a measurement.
{"formula": "SrP5", "space_group": "P2_1/m", "property": "optical response and colour of a metal", "method": {"name": "r²SCAN", "program": "dft", "known_error": "In our tests on 21 metals, its reflectance near 633 nm missed the measured one by 4 percentage points in the median, but by 19 to 28 in copper, TiN and AuAl₂, and in an earlier test by 38 in VN."}, "notes": ["The spectrum is that of independent particles, without local fields or spin–orbit coupling. The free electrons' damping isn't calculated, but taken as 0.1 eV. The transitions between bands are smeared by 0.1 eV, and their lifetimes, which would smooth peaks and dips, are left out.", "A reflectance is a flat surface's at normal incidence, and the colour is that of its mirror reflection in daylight. They and ε are means over polarisations. The film is free-standing and has that mean ε, and the sunlight is AM1.5G. The sphere is far smaller than the wavelength, and a value for a range is a mean over photon energy. The dip is the lowest clear local minimum from 390 to 750 nm, and its place is only rough.", "The lowest plasmon is taken as the first energy at which ε₁ rises through zero with an ε₂ under 2, or under 5 if that zero is sharp. The strongest peak of energy loss can lie far higher. Over 8 eV ε₁ often grazes zero, so the plasmon can be many eV wide, and another zero could have counted. Its energy hasn't been tested against measurement."], "structure": {"cell": {"a": 5.131, "b": 9.71, "c": 5.655, "beta": 104.8}, "sites": [["Sr", "2e", 0.0599, 0.25, 0.3755], ["P", "2e", 0.2995, 0.25, 0.9275], ["P", "4f", 0.3258, 0.5557, 0.4043], ["P", "4f", 0.387, 0.5919, 0.0356]], "relaxed_in": "r²SCAN", "starting_structure": "a calculated one from the Alexandria database"}, "values": {"unscreened_plasma_energy_of_free_electrons_eV": 1.92, "least_unscreened_plasma_energy_over_polarisations_eV": 0.88, "polarisation_of_plasmon_and_onset": "in the direction in which the crystal conducts best", "lowest_plasmon_eV": 16.08, "interband_onset_eV": 0.49, "reflectance_percent": {"450 nm": 31, "550 nm": 29, "633 nm": 26, "650 nm": 26}, "permittivity_at_633_nm": {"ε1": 8.9, "ε2": 3.5}, "dip_in_reflectance": {"wavelength_nm": 660, "reflectance_percent": 26}, "interband_ε2": {"0.5 eV": 1.7, "0.75 eV": 4.1, "1 eV": 3.4, "1.25 eV": 1.8, "1.5 eV": 3.9, "2 eV": 3.5, "3 eV": 6.3, "5 eV": 11}, "colour_CIELAB": {"L*": 60, "a*": -2, "b*": -3, "C*": 4}, "sunlight_absorbed_by_an_opaque_piece_percent": 72, "daylight_through_a_10_nm_film_percent": 58, "width_of_hyperbolic_range_eV": 0.24, "absorption_of_a_small_sphere_in_water_um2_per_um3": {"400 to 700 nm": 6.8, "700 to 1350 nm": 3.7}, "mean_interband_ε2_from_800_to_2500_nm": 3.1}, "ground_state": {"method": "r²SCAN", "program": "dft", "energy_above_hull_meV_per_atom": 58, "magnetic_order": "none"}, "notes_on_the_results": {"notes": ["The free electrons' plasma energy is 1.92 eV (2.5 along b, 2.0 along a and 0.9 perpendicular to the ab plane). The plasmon is given for light polarised in the direction in which the crystal conducts best. That polarisation's ε₁ first rises through zero at 0.64 eV, but with an ε₂ of 5.5 that is too damped to count as a plasmon. The lowest zero that is sharp, or has little loss, is the plasmon at 16.08 eV.", "Up to 8 eV, the mean ε₂ of the transitions between bands has local peaks of 4.9 at 0.8 eV, 4.8 at 1.6 eV and 11 at 5.4 eV. For light polarised in the direction in which the crystal conducts best, the ε₂ of the transitions between bands first reaches 1 at 0.49 eV. A clear window, in which it stays under 1 just above the plasmon, is looked for only where the plasmon lies under 5 eV.", "At 633 nm, by axis, ε is 6.4 + 2.7i along b, 7.9 + 2.8i perpendicular to the bc plane and 12 + 4.9i along c. Depending on the polarisation, the reflectance runs from 21 to 33%, a contrast of 12 points.", "Between 0.5 and 5 eV, a small sphere of it in water absorbs with its most prominent peak at 0.56 eV, where its cross-section for each volume is 7.1 μm² per μm³ and ε is −4.5 + 5.4i for the polarisation that absorbs most. By 5 eV that cross-section has risen further, to 30. The sphere's plasmon needs ε₁ near −3.5 and a small ε₂.", "From 0.3 eV, the lowest energy that is looked at, to 0.54 eV the crystal is hyperbolic: ε₁ is negative for one polarisation and positive for another, and in both larger in size than ε₂. The loss matters least at 0.36 eV, where ε is −32 + 13i along b and 7.6 + 2.1i perpendicular to the ab plane. Its upper end is set by the negative ε₁, and just beyond it ε is −5.2 + 5.5i along b."]}, "run_times": {"this_property": ["r²SCAN single point with independent-particle optics (12 atoms, 240 k-points, 120-point k-mesh for the optics, 123 bands, k·p interpolation between the k-points): 33 s on 16 vCPUs (AMD EPYC)."]}}